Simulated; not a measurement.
{"material": "amorphous SiO₂/largely crystalline HfO₂ with an oxide layer of 75% Tl and 25% Sc", "family": "dipole layers between amorphous silica and largely crystalline hafnia", "design": {"dopant": "Sc", "codopant": "Tl", "share": 75}, "added_cations_1e14_per_cm2": {"Sc": 1.81, "Tl": 5.44}, "method": "Learned potentials made this structure. NEP89 quenched the two films, and PET-MAD relaxed them, and then, with every mass set to 25 u, melted the middle of the stack at 5000 K, held it at 3200 K for 4.5 ps, cooled it to 1400 K in 9 ps and then to 100 K, and relaxed it. r²SCAN at 500 eV (PAW, Γ point, dipole correction) then relaxed it for up to 12 steps, towards 0.12 eV/Å. Atoms tagged 0 stayed where the potentials put them, and those tagged 2 moved as one body. The undoped stacks' and crystalline oxides' values were calculated beforehand in the DFT code, with the same PAW files. A threshold shift is the vacuum step of a blank, which is the same stack with a layer of HfO₂, less this stack's.", "check_against_measurements": "This method missed its check: for six elements, differences between mean shifts were 0.32 V off, where 0.25 was allowed and predicting no change gives 0.44. That supports a large change's direction, and not its size. The other quantities are unchecked. Measured with Sc alone, in other stacks: −0.05 V for a whole film of its oxide, with fixed charge taken out (Adachi et al., ECS Transactions 11(4), 157, 2007). No measured shift was compared for Tl.", "limits": "There is no silicon channel, gate metal or fixed charge, and the layer was put at the interface by hand. The potentials have no explicit long-range electrostatics. PET-MAD's energies favour large dipoles more than r²SCAN's do, so it probably exaggerates differences between layers. The slab's free faces can set its gap. The melt's height is fixed by an assumed volume for each oxide, which the added thickness mostly repeats.", "note": "This is one small glass. Its step scatters from glass to glass by 0.6 to 1.2 V, depending on the layer, so only the mean of many is a prediction. A state's shares are as the DFT code divides it among the atoms, and another division would give other shares.", "zero_of_the_shifts": "The blank only adds HfO₂ to HfO₂, which should shift nothing, yet its vacuum step lies 0.26 ± 0.05 V from that of the stack with no layer, for an unknown cause. So the zero of these shifts is unsure by about that much, and those from the blank were mostly more negative than the measured ones.", "threshold_shift_of_all_cells_V": {"mean": -1.043, "standard_error": 0.072, "cells": 125, "mean_from_the_stack_with_no_layer": -0.776}, "r2SCAN": {"vacuum_step_hafnia_less_silica_eV": -0.931, "slab_gap_eV": 3.162, "highest_filled_state_shares": {"O": 0.65, "Si": 0.0, "Hf": 0.04, "Sc": 0.01, "Tl": 0.3}, "lowest_empty_state_shares": {"O": 0.34, "Si": 0.0, "Hf": 0.27, "Sc": 0.01, "Tl": 0.38}, "threshold_shift_V": -0.438, "largest_force_left_eV_per_angstrom": 0.093, "dopants": {"Sc": {"effective_coordination_number": 4.77, "oxygen_bond_angstrom": 2.058, "share_of_its_oxygens_on_Si": 0.2, "share_of_its_oxygens_on_Hf": 0.9}, "Tl": {"effective_coordination_number": 3.89, "oxygen_bond_angstrom": 2.631, "share_of_its_oxygens_on_Si": 0.22, "share_of_its_oxygens_on_Hf": 0.78}}, "Si_O_Si_bridges": 46, "oxygens_on_one_Si": 4, "O_O_bonds": 0}, "structure_from_the_learned_potentials": {"cell_angstrom": [10.5, 10.5, 29.0], "elements": "O O Si O O O O Si Si O O Si O O O Si O O Si Si Si O O Si O O O Si O O Si Si O O O O O Si Si O O O Si Si O O Si O O Si O O O O O O O O O Si O Si Si O O O O Si Si O O Si Hf O O O Hf Hf O O O Hf O Hf O Hf Hf O O Hf Hf O O O O Hf O O O O Hf Hf O Hf Hf O O O O O O O O O Hf Hf Hf Hf O O O O O Hf O O Hf O O O O Hf O O O Hf Hf O O O Hf O O O O O O Sc Tl Tl Tl O Sc O Tl Tl Tl O", "tags": "10001011101011000110110111110011001110110101000100010101111001010000100011221212111121222222212221121212211211221112122212211111111212221122122111111111111111", "positions_angstrom": [[9.04, 4.098, 10.549], [0.514, 7.755, 8.018], [7.578, 5.099, 6.056], [5.448, 2.96, 7.411], [10.496, 1.588, 12.208], [6.96, 9.418, 5.839], [9.454, 8.444, 12.247], [7.883, 3.145, 11.117], [2.823, 0.423, 9.532], [1.35, 4.02, 5.472], [1.598, 3.635, 11.337], [0.034, 3.964, 6.456], [1.552, 1.254, 10.136], [4.616, 0.003, 13.377], [3.249, 5.728, 5.702], [6.077, 6.374, 8.31], [7.47, 6.648, 5.483], [9.658, 6.385, 9.538], [1.398, 2.033, 11.554], [3.808, 7.034, 6.466], [5.009, 3.418, 11.238], [6.51, 3.973, 11.198], [5.039, 7.69, 5.638], [4.071, 5.664, 12.932], [0.115, 5.722, 11.869], [7.626, 1.906, 10.134], [4.304, 4.104, 12.522], [6.551, 6.942, 11.395], [6.71, 7.757, 7.743], [0.316, 5.029, 7.648], [7.933, 0.59, 9.256], [3.976, 0.732, 12.111], [4.504, 6.445, 7.84], [2.979, 3.756, 7.543], [8.226, 2.751, 12.659], [3.608, 10.291, 10.826], [7.968, 6.187, 11.704], [4.164, 3.02, 8.368], [9.288, 5.669, 10.924], [9.538, 1.7, 14.702], [4.05, 3.232, 5.22], [1.711, 5.837, 9.737], [5.555, 2.891, 5.804], [9.161, 1.505, 13.136], [9.461, 0.794, 8.65], [3.743, 1.508, 8.776], [9.966, 0.881, 7.121], [8.136, 9.846, 10.241], [0.534, 10.145, 6.808], [2.902, 4.169, 5.952], [2.411, 9.718, 8.548], [6.142, 6.512, 9.902], [6.595, 4.036, 5.292], [5.335, 6.507, 12.359], [0.008, 2.388, 6.844], [8.264, 0.18, 12.792], [6.829, 8.486, 11.852], [2.67, 6.016, 12.175], [2.587, 1.496, 12.541], [0.559, 6.25, 8.659], [9.084, 4.483, 5.891], [8.256, 9.361, 11.783], [1.488, 8.949, 7.462], [4.378, 3.79, 9.789], [8.576, 0.774, 6.311], [6.12, 1.372, 5.629], [6.996, 5.216, 7.592], [7.029, 0.372, 6.565], [1.558, 5.263, 11.271], [2.605, 8.134, 6.576], [6.599, 0.377, 8.19], [6.583, 7.89, 6.119], [9.416, 3.678, 16.037], [2.729, 5.458, 20.039], [6.456, 5.519, 23.772], [1.538, 0.271, 21.966], [4.347, 3.764, 19.566], [2.648, 9.018, 22.248], [8.129, 9.013, 20.198], [9.314, 3.77, 21.768], [3.308, 6.846, 17.886], [1.848, 5.375, 17.921], [9.863, 8.692, 15.937], [6.755, 1.755, 18.271], [4.014, 2.021, 23.737], [5.408, 0.05, 15.206], [0.062, 0.268, 23.354], [4.068, 0.272, 21.772], [9.263, 2.021, 23.728], [2.651, 2.021, 22.257], [7.898, 5.518, 22.245], [9.261, 5.524, 23.724], [6.458, 9.014, 23.773], [2.855, 1.942, 20.028], [1.205, 2.019, 23.78], [5.313, 0.265, 23.357], [4.065, 3.768, 21.773], [7.897, 10.341, 18.023], [3.176, 9.067, 20.084], [6.784, 3.766, 21.966], [4.082, 7.18, 19.712], [5.312, 7.266, 23.351], [0.132, 6.318, 18.541], [5.312, 3.767, 23.358], [7.9, 2.018, 22.25], [8.115, 5.735, 20.07], [5.392, 2.013, 19.855], [1.535, 3.769, 21.967], [6.133, 3.744, 18.158], [5.388, 0.081, 18.198], [9.312, 7.268, 21.761], [6.784, 0.267, 21.963], [5.373, 1.751, 16.096], [6.007, 6.71, 16.861], [9.917, 6.77, 16.539], [0.06, 3.769, 23.356], [6.525, 8.806, 17.57], [2.648, 5.521, 22.251], [1.204, 5.521, 23.774], [9.316, 0.273, 21.766], [7.191, 9.878, 15.633], [4.062, 7.266, 21.767], [6.457, 2.015, 23.777], [4.085, 0.42, 19.744], [8.177, 2.224, 16.84], [0.114, 8.995, 19.526], [9.298, 0.072, 19.532], [3.27, 3.903, 17.883], [8.242, 7.498, 17.919], [5.332, 5.526, 19.742], [4.739, 8.947, 16.172], [0.06, 7.268, 23.348], [9.495, 5.447, 15.052], [1.531, 7.269, 21.956], [4.015, 9.017, 23.723], [7.898, 9.018, 22.243], [6.959, 5.622, 18.397], [5.738, 8.072, 19.178], [6.782, 7.268, 21.955], [1.206, 9.016, 23.773], [9.354, 7.421, 19.698], [9.264, 9.019, 23.718], [4.013, 5.521, 23.728], [10.316, 0.656, 17.849], [8.117, 1.798, 19.876], [1.383, 6.498, 16.295], [8.555, 4.907, 17.344], [4.186, 7.034, 16.118], [0.901, 8.44, 13.548], [2.449, 2.155, 16.377], [10.232, 3.461, 19.557], [0.669, 3.875, 16.863], [9.055, 0.239, 16.328], [5.016, 1.841, 11.538], [1.598, 9.436, 17.671], [6.121, 3.84, 15.301], [7.741, 7.363, 14.31], [4.008, 5.896, 14.504]]}, "structure_after_r2SCAN": {"cell_angstrom": [10.5, 10.5, 29.0], "elements": "O O Si O O O O Si Si O O Si O O O Si O O Si Si Si O O Si O O O Si O O Si Si O O O O O Si Si O O O Si Si O O Si O O Si O O O O O O O O O Si O Si Si O O O O Si Si O O Si Hf O O O Hf Hf O O O Hf O Hf O Hf Hf O O Hf Hf O O O O Hf O O O O Hf Hf O Hf Hf O O O O O O O O O Hf Hf Hf Hf O O O O O Hf O O Hf O O O O Hf O O O Hf Hf O O O Hf O O O O O O Sc Tl Tl Tl O Sc O Tl Tl Tl O", "tags": "10001011101011000110110111110011001110110101000100010101111001010000100011221212111121222222212221121212211211221112122212211111111212221122122111111111111111", "positions_angstrom": [[9.123, 3.99, 10.666], [0.514, 7.755, 8.018], [7.578, 5.099, 6.056], [5.448, 2.96, 7.411], [10.556, 1.606, 12.265], [6.96, 9.418, 5.839], [9.662, 8.294, 11.823], [7.927, 3.048, 11.179], [2.832, 0.412, 9.534], [1.35, 4.02, 5.472], [1.66, 3.6, 11.267], [0.034, 3.964, 6.456], [1.548, 1.214, 10.141], [4.581, -0.108, 13.358], [3.249, 5.728, 5.702], [6.077, 6.374, 8.31], [7.47, 6.648, 5.483], [9.668, 6.288, 9.548], [1.437, 2.014, 11.551], [3.808, 7.034, 6.466], [5.068, 3.333, 11.224], [6.566, 3.897, 11.228], [5.039, 7.69, 5.638], [4.097, 5.567, 12.86], [0.202, 5.667, 11.866], [7.654, 1.858, 10.143], [4.32, 4.01, 12.477], [6.618, 6.838, 11.401], [6.71, 7.757, 7.743], [0.316, 5.029, 7.648], [7.934, 0.559, 9.247], [4.003, 0.673, 12.095], [4.504, 6.445, 7.84], [2.979, 3.756, 7.543], [8.196, 2.525, 12.698], [3.62, 10.252, 10.803], [8.009, 6.056, 11.723], [4.164, 3.02, 8.368], [9.348, 5.586, 10.958], [9.488, 1.402, 14.73], [4.05, 3.232, 5.22], [1.74, 5.832, 9.686], [5.555, 2.891, 5.804], [9.211, 1.326, 13.136], [9.461, 0.794, 8.65], [3.743, 1.508, 8.776], [9.966, 0.881, 7.121], [8.081, 9.77, 10.163], [0.534, 10.145, 6.808], [2.902, 4.169, 5.952], [2.411, 9.718, 8.548], [6.18, 6.461, 9.9], [6.595, 4.036, 5.292], [5.388, 6.416, 12.36], [0.008, 2.388, 6.844], [8.47, -0.062, 12.74], [6.955, 8.358, 11.862], [2.764, 5.986, 12.039], [2.642, 1.484, 12.515], [0.559, 6.25, 8.659], [9.084, 4.483, 5.891], [8.384, 9.195, 11.652], [1.488, 8.949, 7.462], [4.436, 3.762, 9.786], [8.576, 0.774, 6.311], [6.12, 1.372, 5.629], [6.996, 5.216, 7.592], [7.029, 0.372, 6.565], [1.622, 5.221, 11.202], [2.605, 8.134, 6.576], [6.599, 0.377, 8.19], [6.583, 7.89, 6.119], [9.158, 3.246, 16.046], [2.481, 4.953, 20.016], [6.198, 4.994, 23.761], [1.279, -0.254, 21.955], [4.065, 3.228, 19.548], [2.39, 8.493, 22.237], [7.862, 8.513, 20.158], [9.056, 3.244, 21.757], [3.127, 6.316, 17.877], [1.619, 4.895, 17.907], [9.65, 8.239, 15.946], [6.493, 1.238, 18.245], [3.756, 1.496, 23.726], [5.25, -0.385, 15.219], [-0.196, -0.258, 23.343], [3.809, -0.254, 21.761], [9.004, 1.495, 23.717], [2.393, 1.495, 22.246], [7.64, 4.993, 22.234], [9.003, 4.998, 23.713], [6.199, 8.489, 23.762], [2.593, 1.434, 20.025], [0.947, 1.494, 23.77], [5.054, -0.26, 23.346], [3.806, 3.243, 21.762], [7.73, 9.874, 17.973], [2.988, 8.516, 20.058], [6.525, 3.241, 21.955], [3.87, 6.62, 19.711], [5.053, 6.74, 23.34], [-0.092, 5.824, 18.542], [5.054, 3.242, 23.347], [7.642, 1.492, 22.239], [7.879, 5.23, 20.054], [5.119, 1.501, 19.803], [1.276, 3.244, 21.956], [5.874, 3.266, 18.149], [5.281, -0.604, 18.442], [9.054, 6.742, 21.75], [6.526, -0.258, 21.952], [5.206, 1.117, 16.406], [5.832, 6.245, 16.726], [9.705, 6.317, 16.536], [-0.199, 3.243, 23.345], [6.368, 8.326, 17.608], [2.39, 4.995, 22.24], [0.946, 4.996, 23.764], [9.058, -0.253, 21.755], [7.019, 9.43, 15.585], [3.804, 6.741, 21.756], [6.199, 1.49, 23.766], [3.824, -0.104, 19.758], [7.927, 1.745, 16.798], [-0.123, 8.498, 19.531], [9.071, -0.421, 19.528], [3.014, 3.39, 17.843], [8.056, 7.02, 17.904], [5.076, 4.943, 19.817], [4.557, 8.566, 16.209], [-0.199, 6.743, 23.337], [9.22, 5.014, 15.058], [1.273, 6.744, 21.945], [3.756, 8.491, 23.712], [7.64, 8.492, 22.232], [6.66, 5.195, 18.434], [5.626, 7.248, 19.069], [6.524, 6.743, 21.944], [0.948, 8.49, 23.762], [9.121, 6.921, 19.694], [9.005, 8.494, 23.707], [3.754, 4.996, 23.717], [10.121, 0.2, 17.856], [7.879, 1.285, 19.877], [1.167, 6.03, 16.289], [8.258, 4.443, 17.355], [3.984, 6.667, 16.13], [0.774, 8.103, 13.48], [2.028, 1.613, 16.446], [9.863, 3.016, 19.51], [0.419, 3.427, 16.856], [8.881, -0.191, 16.309], [5.074, 1.754, 11.523], [1.354, 8.916, 17.66], [5.706, 3.388, 15.554], [7.424, 6.924, 14.437], [3.901, 5.753, 14.414]]}, "run_times": ["melt and quench of 2 cells with the learned potential PET-MAD, 64 runs (158 atoms): 2,250 to 5,019 s each on 4 vCPUs (AMD EPYC, Intel Xeon).", "r²SCAN relaxation, 125 runs (158 atoms): 89 to 966 s each on 16 vCPUs (AMD EPYC, Intel Xeon).", "HSE06 single point, 4 runs (158 atoms): 521 to 695 s each on 16 vCPUs (AMD EPYC, Intel Xeon)."]}